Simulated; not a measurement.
{"formula": "CaLaCuSe3", "space_group": "Cmcm", "property": "relaxed structure and formation energy", "method": {"name": "r²SCAN+rVV10", "program": "dft", "known_error": "On compounds with a large volume per atom in our tests, it missed measured formation enthalpies by 0.06 eV per atom and volumes by 1.7% on average. Its competing phases and elements may have used any of our builds. Put on one zero, their energies agreed within 0.13 meV per atom in nine of ten, but about one magnetic run in fifty ended in another state."}, "notes": ["The hull is built from a list of measured and predicted phases of these elements, in the same method. Most of those were relaxed by a learned potential and then loosely by DFT, which in a few left the potential's cell as it was.", "In our tests the cohesive energies of 22 transition metals missed by 0.4 eV per atom on average, and a compound carries its elements' errors in proportion.", "A label such as Se1 counts that element's sites, in the structure's order.", "Our list of phases has no other structure of this formula, so none was compared.", "r²SCAN+rVV10 puts Cu's and Ag's filled d levels too high, so such a compound's gap is typically 0.6 to 1.1 eV too narrow, and can close."], "caution": "Some of these results are doubtful; see the notes after them.", "values": {"formation_energy_eV_per_atom": -1.758, "energy_above_hull_meV_per_atom": 53, "cohesive_energy_eV_per_atom": 4.87, "band_gap_eV": 1.43, "gap_is_direct": false, "least_direct_gap_eV": 1.59, "density_g_per_cm3": 5.34, "volume_Å3_per_atom": 24.83, "magnetic_order": "none", "dimensions_of_bonding": 3, "is_polar": false, "nearest_neighbours_Å": {"Cu–Se": 2.44, "La–Se": 2.97, "Ca–Se": 3.0}, "neighbours": {"Ca": "6 Se (2 at 3.00 and 4 at 3.03 Å) [CaSe₆ trigonal prism]", "La": "6 Se (4 at 2.97 and 2 at 3.01 Å) and 4 Cu at 3.48 Å [LaSe₆ octahedron, angles 87 to 93°]", "Cu": "4 Se (2 at 2.44 and 2 at 2.51 Å) and 4 La at 3.48 Å [CuSe₄ tetrahedron, angles 99 to 112°]", "Se1": "2 Cu at 2.51 Å (109° apart), 2 Ca at 3.00 Å and 2 La at 3.01 Å", "Se2": "1 Cu at 2.44 Å, 2 La at 2.97 Å and 2 Ca at 3.03 Å"}, "shortest_distances_of_other_pairs_Å": {"Ca–Cu": 3.51}, "lowest_mixture_of_other_formulas": [{"formula": "LaCuSe2", "space_group": "P2_1/c", "share_of_atoms": 0.667, "formation_energy_eV_per_atom": -1.548, "structure_is_from": "the Materials Project"}, {"formula": "CaSe", "space_group": "Fm-3m", "share_of_atoms": 0.333, "formation_energy_eV_per_atom": -2.337, "structure_is_from": "the Materials Project"}], "energy_above_that_mixture_meV_per_atom": 53}, "structure": {"cell": {"a": 4.082, "b": 13.043, "c": 11.192}, "sites": [["Ca", "4c", 0, 0.2453, 0.25], ["La", "4a", 0, 0, 0], ["Cu", "4c", 0, 0.5266, 0.25], ["Se", "4c", 0, 0.9143, 0.25], ["Se", "8f", 0, 0.3516, 0.5847]], "relaxed_in": "r²SCAN+rVV10", "before_relaxation": {"source": "a calculated one from the Alexandria database", "space_group": "Cmcm", "cell": {"a": 4.115, "b": 13.214, "c": 11.267}, "sites": [["Ca", "4c", 0, 0.2434, 0.25], ["La", "4a", 0, 0, 0], ["Cu", "4c", 0, 0.5249, 0.25], ["Se", "4c", 0, 0.913, 0.25], ["Se", "8f", 0, 0.3532, 0.5846]]}}, "notes_on_the_results": {"notes": ["A learned potential took the relaxation's first steps, and DFT finished it. Its relaxation looked for no distortion of lower symmetry, except any that an order of spins or orbitals brings. A separate calculation of its harmonic phonons, in the same method, gave an imaginary mode. That may mean that the crystal would distort at 0 K. These values are for the structure as given.", "Through its 6 Se, Ca shares faces with 2 Ca, edges with 2 La and 3 Cu, and corners with 8 La and 2 Cu. Through its 6 Se, La shares edges with 2 Ca, 2 La and 4 Cu, and corners with 8 Ca and 2 La (La–Se–La 136°). Through its 4 Se, Cu shares edges with 3 Ca and 4 La, and corners with 2 Ca and 2 Cu (Cu–Se–Cu 109°).", "The formation energy is relative to fcc Ca, double hcp La, fcc Cu and trigonal Se.", "No moments survive from a start with parallel spins.", "The band gap is indirect, from Γ to the zone-boundary point k = (0, 1, 0). The least direct gap lies at the zone-boundary point k = (0, 1, 0). Here k is in the reciprocal axes of the conventional cell."]}, "run_times": {"relaxation_and_ground_state": ["The learned potential PET-MAD, first guess at the structure, which DFT may not use (12 atoms): 13 s on 4 vCPUs (AMD EPYC).", "r²SCAN+rVV10 single point, 2 runs (12 atoms): 28 s (162 k-points) and 29 s (40 k-points, spin-polarised) on 4 vCPUs (AMD EPYC).", "r²SCAN+rVV10 relaxation (12 atoms, 40 k-points, 5 steps): 10 s on 16 vCPUs (AMD EPYC).", "r²SCAN+rVV10 single point with band energies (12 atoms, 40 k-points, bands at 51 k-points): 27 s on 16 vCPUs (Intel Xeon).", "r²SCAN+rVV10 single point with band energies (12 atoms, 40 k-points, bands at 8 k-points): 17 s on 4 vCPUs (AMD EPYC).", "Together these used 16 vCPU-minutes."]}}